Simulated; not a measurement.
{"material": "amorphous Nb₀.₆Si₀.₄O₂.₃ on GaN", "family": "amorphous insulators on GaN and silicon carbide", "design": {"channel": "GaN", "host": "Nb", "guest": "Si", "share": 0.4, "nitrogen": 0}, "what": "one periodic stack of amorphous Nb₀.₆Si₀.₄O₂.₃ and GaN(0001), with two interfaces", "formula": "Ga120Nb20H18N120O85Si13", "method": "Quenched from the melt with the learned potential PET-MAD, and partly relaxed in r²SCAN with the channel's inner planes held. The barriers use this stack's line-up, HSE06 edges for the channel, and dielectric-dependent PBE0 edges for the vibrating glass. The channel is two mirrored halves, whose backs are capped with hydrogen and face each other across a gap.", "check_against_measurements": {"summary": "Barriers for holes were compared with 18 photoemission values from three groups, mostly of simple oxides on GaN. A change of insulator within one group's values was 0.63 eV off, against 1.03 eV for predicting no change, but among the metal oxides alone it was hardly better than predicting no change. Barriers for electrons failed the same check (1.6 eV off, no better than no change), and oxynitrides, the interface's own dipole and the other properties are unchecked.", "properties": {"barrier for holes": {"bar": "missed, with an error in a change of 0.63 eV, where 0.5 was allowed and predicting no change gives 1.03", "least_change_taken_as_resolved": "0.65 eV"}}, "failed": {"barrier for electrons": "an error in a change of 1.63 eV, against a bar of 0.50 and 1.60 for predicting no change"}}, "known_limit": "Against 12 measured cases on GaN and SiC, ten of this method's conduction edges were within about 0.8 eV, as often high as low. MgO's was about 3 eV too low, and that of an oxide of Al and Ti 1.5 eV too high. So a change in the barrier for electrons between insulators was no better than predicting none.", "caveats": ["By our own rule, a cell is partly crystallised if its cations' strongest Bragg peak is over half a perfect crystal's. Glassy ones have 0.15 to 0.4 of it, and some lie between.", "The hybrid's gaps of these glasses can miss those of real films by about 2 eV either way. Silica's is 9.9 eV against a measured 8.9 (Afanas'ev and Stesmans, 2000), and MgO's barriers on GaN are 2.3 eV for holes and 0.1 for electrons, against a measured 1.2 and 2.8 (Supardan and colleagues, 2019)."], "quench_ps": 13.8, "partly_crystallised": false, "strongest_bragg_peak_of_the_cations": 0.302, "barriers_ev": {"electrons": 1.521, "holes": 1.463}, "r2scan_gap_at_one_k_point_ev": 2.427, "largest_force_left_ev_angstrom": 0.137, "structure_from_learned_potential": {"lattice_angstrom": [[9.567, 5.524, 0.0], [-9.567, 5.524, 0.0], [0.0, 0.0, 49.368]], "sites_fractional": [["Ga", 0.9993, 0.5018, 0.5672], ["Ga", 0.1644, 0.8308, 0.567], ["Ga", 0.9967, 0.9952, 0.5693], ["Ga", 0.1643, 0.3331, 0.5625], ["Ga", 0.3358, 0.6677, 0.572], ["Ga", 0.3318, 0.1686, 0.5679], ["Ga", 0.5067, 0.5117, 0.5714], ["Ga", 0.6741, 0.8365, 0.5664], ["Ga", 0.4952, 0.0025, 0.5691], ["Ga", 0.6616, 0.3453, 0.5671], ["Ga", 0.8315, 0.6656, 0.5694], ["Ga", 0.8232, 0.1616, 0.5692], ["N", 0.1696, 0.6674, 0.5548], ["N", 0.3282, 0.9997, 0.5554], ["N", 0.1627, 0.165, 0.5559], ["N", 0.3315, 0.5008, 0.5564], ["N", 0.5011, 0.8357, 0.5571], ["N", 0.4916, 0.3371, 0.5547], ["N", 0.6694, 0.6666, 0.5542], ["N", 0.8388, 0.0067, 0.5547], ["N", 0.662, 0.1737, 0.5563], ["N", 0.8347, 0.5022, 0.5547], ["N", 0.9978, 0.8307, 0.5549], ["N", 0.9938, 0.3293, 0.5565], ["Ga", 0.1679, 0.6671, 0.5159], ["Ga", 0.3327, 0.9997, 0.5158], ["Ga", 0.166, 0.1647, 0.5155], ["Ga", 0.3356, 0.5024, 0.5161], ["Ga", 0.4995, 0.8331, 0.5167], ["Ga", 0.4989, 0.3346, 0.5157], ["Ga", 0.6672, 0.6656, 0.5156], ["Ga", 0.8346, 0.0009, 0.5156], ["Ga", 0.6657, 0.1678, 0.5162], ["Ga", 0.8335, 0.5011, 0.5155], ["Ga", 0.999, 0.8322, 0.5158], ["Ga", 0.9975, 0.3325, 0.5155], ["N", 0.0, 0.5, 0.5028], ["N", 0.1667, 0.8333, 0.5028], ["N", 0.0, 0.0, 0.5028], ["N", 0.1667, 0.3333, 0.5028], ["N", 0.3333, 0.6667, 0.5028], ["N", 0.3333, 0.1667, 0.5028], ["N", 0.5, 0.5, 0.5028], ["N", 0.6667, 0.8333, 0.5028], ["N", 0.5, 0.0, 0.5028], ["N", 0.6667, 0.3333, 0.5028], ["N", 0.8333, 0.6667, 0.5028], ["N", 0.8333, 0.1667, 0.5028], ["Ga", 0.0, 0.5, 0.4631], ["Ga", 0.1667, 0.8333, 0.4631], ["Ga", 0.0, 0.0, 0.4631], ["Ga", 0.1667, 0.3333, 0.4631], ["Ga", 0.3333, 0.6667, 0.4631], ["Ga", 0.3333, 0.1667, 0.4631], ["Ga", 0.5, 0.5, 0.4631], ["Ga", 0.6667, 0.8333, 0.4631], ["Ga", 0.5, 0.0, 0.4631], ["Ga", 0.6667, 0.3333, 0.4631], ["Ga", 0.8333, 0.6667, 0.4631], ["Ga", 0.8333, 0.1667, 0.4631], ["N", 0.1667, 0.6667, 0.4502], ["N", 0.3333, 1.0, 0.4502], ["N", 0.1667, 0.1667, 0.4502], ["N", 0.3333, 0.5, 0.4502], ["N", 0.5, 0.8333, 0.4502], ["N", 0.5, 0.3333, 0.4502], ["N", 0.6667, 0.6667, 0.4502], ["N", 0.8333, 1.0, 0.4502], ["N", 0.6667, 0.1667, 0.4502], ["N", 0.8333, 0.5, 0.4502], ["N", 0.0, 0.8333, 0.4502], ["N", 1.0, 0.3333, 0.4502], ["Ga", 0.1667, 0.6667, 0.4105], ["Ga", 0.3333, 1.0, 0.4105], ["Ga", 0.1667, 0.1667, 0.4105], ["Ga", 0.3333, 0.5, 0.4105], ["Ga", 0.5, 0.8333, 0.4105], ["Ga", 0.5, 0.3333, 0.4105], ["Ga", 0.6667, 0.6667, 0.4105], ["Ga", 0.8333, 1.0, 0.4105], ["Ga", 0.6667, 0.1667, 0.4105], ["Ga", 0.8333, 0.5, 0.4105], ["Ga", 0.0, 0.8333, 0.4105], ["Ga", 1.0, 0.3333, 0.4105], ["N", 0.0, 0.5, 0.3975], ["N", 0.1667, 0.8333, 0.3975], ["N", 0.0, 0.0, 0.3975], ["N", 0.1667, 0.3333, 0.3975], ["N", 0.3333, 0.6667, 0.3975], ["N", 0.3333, 0.1667, 0.3975], ["N", 0.5, 0.5, 0.3975], ["N", 0.6667, 0.8333, 0.3975], ["N", 0.5, 0.0, 0.3975], ["N", 0.6667, 0.3333, 0.3975], ["N", 0.8333, 0.6667, 0.3975], ["N", 0.8333, 0.1667, 0.3975], ["Ga", 0.0, 0.5, 0.3579], ["Ga", 0.1667, 0.8333, 0.3579], ["Ga", 0.0, 0.0, 0.3579], ["Ga", 0.1667, 0.3333, 0.3579], ["Ga", 0.3333, 0.6667, 0.3579], ["Ga", 0.3333, 0.1667, 0.3579], ["Ga", 0.5, 0.5, 0.3579], ["Ga", 0.6667, 0.8333, 0.3579], ["Ga", 0.5, 0.0, 0.3579], ["Ga", 0.6667, 0.3333, 0.3579], ["Ga", 0.8333, 0.6667, 0.3579], ["Ga", 0.8333, 0.1667, 0.3579], ["N", 0.1667, 0.6667, 0.3449], ["N", 0.3333, 1.0, 0.3449], ["N", 0.1667, 0.1667, 0.3449], ["N", 0.3333, 0.5, 0.3449], ["N", 0.5, 0.8333, 0.3449], ["N", 0.5, 0.3333, 0.3449], ["N", 0.6667, 0.6667, 0.3449], ["N", 0.8333, 1.0, 0.3449], ["N", 0.6667, 0.1667, 0.3449], ["N", 0.8333, 0.5, 0.3449], ["N", 0.0, 0.8333, 0.3449], ["N", 1.0, 0.3333, 0.3449], ["H", 0.3333, 1.0, 0.3243], ["H", 0.1667, 0.1667, 0.3243], ["H", 0.3333, 0.5, 0.3243], ["H", 0.5, 0.8333, 0.3243], ["H", 0.6667, 0.6667, 0.3243], ["H", 0.6667, 0.1667, 0.3243], ["H", 0.8333, 0.5, 0.3243], ["H", 0.0, 0.8333, 0.3243], ["H", 1.0, 0.3333, 0.3243], ["Ga", 0.0009, 0.4974, 0.9997], ["Ga", 0.1663, 0.8369, 0.9999], ["Ga", 0.0043, 0.0049, 0.0005], ["Ga", 0.1675, 0.3327, 0.0006], ["Ga", 0.3364, 0.6691, 0.9992], ["Ga", 0.3399, 0.1732, 0.9985], ["Ga", 0.499, 0.5038, 0.001], ["Ga", 0.6789, 0.835, 0.9997], ["Ga", 0.5064, 0.0024, 0.0003], ["Ga", 0.672, 0.3316, 0.0043], ["Ga", 0.8239, 0.656, 0.9994], ["Ga", 0.8374, 0.1677, 0.0031], ["N", 0.167, 0.6695, 0.0116], ["N", 0.3348, 0.0022, 0.0119], ["N", 0.1746, 0.1697, 0.0138], ["N", 0.3327, 0.503, 0.0128], ["N", 0.5078, 0.8341, 0.012], ["N", 0.5047, 0.3373, 0.0134], ["N", 0.6657, 0.665, 0.0141], ["N", 0.8396, 0.0028, 0.0141], ["N", 0.6666, 0.1638, 0.0152], ["N", 0.8375, 0.5012, 0.0141], ["N", 0.9953, 0.8288, 0.0111], ["N", 0.0049, 0.3361, 0.0144], ["Ga", 0.1666, 0.6668, 0.0519], ["Ga", 0.3337, 0.001, 0.052], ["Ga", 0.1682, 0.1674, 0.0527], ["Ga", 0.333, 0.5005, 0.0524], ["Ga", 0.5015, 0.8332, 0.0519], ["Ga", 0.4998, 0.3337, 0.0528], ["Ga", 0.6667, 0.6665, 0.0529], ["Ga", 0.8341, 0.9999, 0.0531], ["Ga", 0.6662, 0.1656, 0.0539], ["Ga", 0.8348, 0.5013, 0.0531], ["Ga", 0.999, 0.8324, 0.0519], ["Ga", 0.0012, 0.3342, 0.0531], ["N", 0.0, 0.5, 0.0656], ["N", 0.1667, 0.8333, 0.0656], ["N", 0.0, 0.0, 0.0656], ["N", 0.1667, 0.3333, 0.0656], ["N", 0.3333, 0.6667, 0.0656], ["N", 0.3333, 0.1667, 0.0656], ["N", 0.5, 0.5, 0.0656], ["N", 0.6667, 0.8333, 0.0656], ["N", 0.5, 0.0, 0.0656], ["N", 0.6667, 0.3333, 0.0656], ["N", 0.8333, 0.6667, 0.0656], ["N", 0.8333, 0.1667, 0.0656], ["Ga", 0.0, 0.5, 0.1052], ["Ga", 0.1667, 0.8333, 0.1052], ["Ga", 0.0, 0.0, 0.1052], ["Ga", 0.1667, 0.3333, 0.1052], ["Ga", 0.3333, 0.6667, 0.1052], ["Ga", 0.3333, 0.1667, 0.1052], ["Ga", 0.5, 0.5, 0.1052], ["Ga", 0.6667, 0.8333, 0.1052], ["Ga", 0.5, 0.0, 0.1052], ["Ga", 0.6667, 0.3333, 0.1052], ["Ga", 0.8333, 0.6667, 0.1052], ["Ga", 0.8333, 0.1667, 0.1052], ["N", 0.1667, 0.6667, 0.1182], ["N", 0.3333, 1.0, 0.1182], ["N", 0.1667, 0.1667, 0.1182], ["N", 0.3333, 0.5, 0.1182], ["N", 0.5, 0.8333, 0.1182], ["N", 0.5, 0.3333, 0.1182], ["N", 0.6667, 0.6667, 0.1182], ["N", 0.8333, 1.0, 0.1182], ["N", 0.6667, 0.1667, 0.1182], ["N", 0.8333, 0.5, 0.1182], ["N", 0.0, 0.8333, 0.1182], ["N", 1.0, 0.3333, 0.1182], ["Ga", 0.1667, 0.6667, 0.1578], ["Ga", 0.3333, 1.0, 0.1578], ["Ga", 0.1667, 0.1667, 0.1578], ["Ga", 0.3333, 0.5, 0.1578], ["Ga", 0.5, 0.8333, 0.1578], ["Ga", 0.5, 0.3333, 0.1578], ["Ga", 0.6667, 0.6667, 0.1578], ["Ga", 0.8333, 1.0, 0.1578], ["Ga", 0.6667, 0.1667, 0.1578], ["Ga", 0.8333, 0.5, 0.1578], ["Ga", 0.0, 0.8333, 0.1578], ["Ga", 1.0, 0.3333, 0.1578], ["N", 0.0, 0.5, 0.1708], ["N", 0.1667, 0.8333, 0.1708], ["N", 0.0, 0.0, 0.1708], ["N", 0.1667, 0.3333, 0.1708], ["N", 0.3333, 0.6667, 0.1708], ["N", 0.3333, 0.1667, 0.1708], ["N", 0.5, 0.5, 0.1708], ["N", 0.6667, 0.8333, 0.1708], ["N", 0.5, 0.0, 0.1708], ["N", 0.6667, 0.3333, 0.1708], ["N", 0.8333, 0.6667, 0.1708], ["N", 0.8333, 0.1667, 0.1708], ["Ga", 0.0, 0.5, 0.2104], ["Ga", 0.1667, 0.8333, 0.2104], ["Ga", 0.0, 0.0, 0.2104], ["Ga", 0.1667, 0.3333, 0.2104], ["Ga", 0.3333, 0.6667, 0.2104], ["Ga", 0.3333, 0.1667, 0.2104], ["Ga", 0.5, 0.5, 0.2104], ["Ga", 0.6667, 0.8333, 0.2104], ["Ga", 0.5, 0.0, 0.2104], ["Ga", 0.6667, 0.3333, 0.2104], ["Ga", 0.8333, 0.6667, 0.2104], ["Ga", 0.8333, 0.1667, 0.2104], ["N", 0.1667, 0.6667, 0.2234], ["N", 0.3333, 1.0, 0.2234], ["N", 0.1667, 0.1667, 0.2234], ["N", 0.3333, 0.5, 0.2234], ["N", 0.5, 0.8333, 0.2234], ["N", 0.5, 0.3333, 0.2234], ["N", 0.6667, 0.6667, 0.2234], ["N", 0.8333, 1.0, 0.2234], ["N", 0.6667, 0.1667, 0.2234], ["N", 0.8333, 0.5, 0.2234], ["N", 0.0, 0.8333, 0.2234], ["N", 1.0, 0.3333, 0.2234], ["H", 0.3333, 1.0, 0.2441], ["H", 0.1667, 0.1667, 0.2441], ["H", 0.3333, 0.5, 0.2441], ["H", 0.5, 0.8333, 0.2441], ["H", 0.6667, 0.6667, 0.2441], ["H", 0.6667, 0.1667, 0.2441], ["H", 0.8333, 0.5, 0.2441], ["H", 0.0, 0.8333, 0.2441], ["H", 1.0, 0.3333, 0.2441], ["O", 0.985, 0.672, 0.6914], ["O", 0.5937, 0.3886, 0.9132], ["Nb", 0.6935, 0.519, 0.6323], ["O", 0.9959, 0.8318, 0.8199], ["Si", 0.7854, 0.7441, 0.9458], ["O", 0.0339, 0.2645, 0.6446], ["O", 0.0161, 0.3721, 0.7793], ["Nb", 0.1844, 0.1277, 0.7722], ["O", 0.3473, 0.1874, 0.6048], ["O", 0.9554, 0.1293, 0.6991], ["O", 0.2418, 0.3567, 0.859], ["O", 0.3932, 0.9393, 0.7658], ["O", 0.0269, 0.0781, 0.7986], ["O", 0.1089, 0.6328, 0.6498], ["Si", 0.0961, 0.8143, 0.7982], ["O", 0.4795, 0.3455, 0.8621], ["O", 0.7256, 0.963, 0.8925], ["O", 0.0833, 0.1167, 0.741], ["O", 0.9635, 0.4605, 0.9636], ["Nb", 0.3515, 0.3232, 0.8326], ["Nb", 0.929, 0.2381, 0.672], ["O", 0.2656, 0.288, 0.7962], ["O", 0.9852, 0.1741, 0.9186], ["O", 0.3989, 0.2175, 0.9617], ["Si", 0.4879, 0.6565, 0.8456], ["O", 0.1361, 0.938, 0.7759], ["Nb", 0.6679, 0.4206, 0.8723], ["O", 0.498, 0.9951, 0.963], ["O", 0.6356, 0.2456, 0.628], ["Si", 0.6092, 0.7396, 0.6205], ["O", 0.6517, 0.7713, 0.8496], ["O", 0.7595, 0.8404, 0.9668], ["O", 0.9046, 0.0826, 0.8382], ["O", 0.0268, 0.6583, 0.7852], ["Nb", 0.4815, 0.1015, 0.748], ["O", 0.2458, 0.8497, 0.8116], ["O", 0.0627, 0.383, 0.8276], ["Nb", 0.4111, 0.8451, 0.8029], ["O", 0.7024, 0.3832, 0.8353], ["O", 0.7874, 0.2171, 0.8173], ["Si", 0.0099, 0.8345, 0.6186], ["O", 0.2841, 0.6727, 0.6072], ["O", 0.9251, 0.2674, 0.8716], ["O", 0.7616, 0.1063, 0.6046], ["Nb", 0.7745, 0.1602, 0.8929], ["O", 0.0694, 0.6006, 0.8354], ["Nb", 0.5576, 0.3811, 0.949], ["O", 0.4567, 0.5239, 0.8267], ["O", 0.9301, 0.8987, 0.8723], ["Si", 0.9736, 0.556, 0.6697], ["O", 0.6678, 0.669, 0.6428], ["Si", 0.9665, 0.0182, 0.7182], ["O", 0.2231, 0.8939, 0.6872], ["Nb", 0.6091, 0.2221, 0.8122], ["O", 0.6894, 0.3268, 0.9658], ["O", 0.6491, 0.1968, 0.8778], ["O", 0.4713, 0.0097, 0.6058], ["Si", 0.0956, 0.9442, 0.9437], ["O", 0.7356, 0.8396, 0.6007], ["O", 0.8326, 0.106, 0.7745], ["Nb", 0.1485, 0.2219, 0.9322], ["O", 0.7677, 0.606, 0.9625], ["O", 0.4624, 0.0334, 0.6575], ["O", 0.8171, 0.9174, 0.7334], ["Si", 0.8311, 0.3149, 0.9541], ["O", 0.5207, 0.3866, 0.6464], ["O", 0.4923, 0.6096, 0.6021], ["O", 0.5671, 0.8483, 0.78], ["O", 0.6205, 0.2325, 0.7739], ["Nb", 0.7022, 0.966, 0.7549], ["O", 0.719, 0.6032, 0.8738], ["Nb", 0.6222, 0.0416, 0.6302], ["O", 0.8289, 0.5113, 0.6534], ["O", 0.0084, 0.9183, 0.7022], ["O", 0.8798, 0.4831, 0.8794], ["O", 0.1644, 0.3188, 0.9641], ["O", 0.1956, 0.1174, 0.8429], ["O", 0.9469, 0.8177, 0.9347], ["O", 0.4433, 0.0977, 0.7102], ["Nb", 0.4503, 0.1951, 0.6347], ["O", 0.0036, 0.5139, 0.6039], ["Nb", 0.0143, 0.9963, 0.8372], ["O", 0.5678, 0.847, 0.6352], ["Nb", 0.7462, 0.8041, 0.883], ["O", 0.6288, 0.0512, 0.7349], ["O", 0.3285, 0.6918, 0.9623], ["Nb", 0.018, 0.4671, 0.8629], ["O", 0.8012, 0.2814, 0.9227], ["O", 0.1824, 0.8727, 0.9588], ["O", 0.4337, 0.6019, 0.8766], ["O", 0.2767, 0.6426, 0.7887], ["Nb", 0.3484, 0.8505, 0.9447], ["Nb", 0.9411, 0.2111, 0.8073], ["O", 0.0183, 0.8452, 0.6512], ["O", 0.1704, 0.5175, 0.8865], ["Si", 0.2849, 0.4635, 0.8843], ["Si", 0.3644, 0.0394, 0.6817], ["O", 0.3612, 0.1746, 0.7569], ["O", 0.4438, 0.2247, 0.8166], ["O", 0.0709, 0.0403, 0.9656], ["O", 0.4214, 0.746, 0.8332], ["O", 0.8225, 0.1787, 0.9673], ["O", 0.524, 0.0242, 0.8182], ["O", 0.6502, 0.4602, 0.596], ["O", 0.8699, 0.6921, 0.6079], ["O", 0.1347, 0.7972, 0.6075], ["O", 0.9608, 0.4193, 0.6838], ["Si", 0.0584, 0.8352, 0.6826], ["Si", 0.1364, 0.6463, 0.6173], ["O", 0.2839, 0.3812, 0.9115], ["O", 0.4979, 0.4979, 0.9633], ["O", 0.1803, 0.063, 0.9216], ["O", 0.7438, 0.1224, 0.6618], ["O", 0.385, 0.8566, 0.9108], ["Nb", 0.0953, 0.5383, 0.7986], ["O", 0.0399, 0.9762, 0.6045], ["O", 0.3266, 0.1459, 0.6662], ["O", 0.6958, 0.7181, 0.9184]]}, "structure_after_r2scan": {"lattice_angstrom": [[9.567, 5.524, 0.0], [-9.567, 5.524, 0.0], [0.0, 0.0, 49.368]], "sites_fractional": [["Ga", 0.9993, 0.501, 0.5669], ["Ga", 0.1655, 0.8314, 0.5668], ["Ga", 0.9978, 0.9955, 0.5691], ["Ga", 0.1656, 0.3337, 0.5631], ["Ga", 0.3338, 0.6686, 0.5706], ["Ga", 0.3324, 0.1686, 0.5683], ["Ga", 0.5093, 0.5125, 0.5722], ["Ga", 0.6738, 0.836, 0.5664], ["Ga", 0.4965, 0.9998, 0.5677], ["Ga", 0.6622, 0.3433, 0.5684], ["Ga", 0.8323, 0.6648, 0.5689], ["Ga", 0.8235, 0.1605, 0.5695], ["N", 0.1687, 0.6677, 0.5543], ["N", 0.3291, 0.0006, 0.5553], ["N", 0.1639, 0.1655, 0.5558], ["N", 0.3338, 0.5016, 0.5568], ["N", 0.5013, 0.8325, 0.5558], ["N", 0.4934, 0.337, 0.5553], ["N", 0.6701, 0.6666, 0.5544], ["N", 0.8392, 0.006, 0.5546], ["N", 0.6628, 0.173, 0.5561], ["N", 0.8342, 0.5007, 0.5547], ["N", 0.9989, 0.8307, 0.5547], ["N", 0.9946, 0.3288, 0.5564], ["Ga", 0.1676, 0.6673, 0.5155], ["Ga", 0.3327, 0.0001, 0.5157], ["Ga", 0.1662, 0.1649, 0.5156], ["Ga", 0.336, 0.5023, 0.5163], ["Ga", 0.4998, 0.8326, 0.5162], ["Ga", 0.4993, 0.3347, 0.5162], ["Ga", 0.6671, 0.6657, 0.5157], ["Ga", 0.8347, 0.001, 0.5157], ["Ga", 0.6661, 0.1682, 0.5163], ["Ga", 0.833, 0.5006, 0.5156], ["Ga", 0.9991, 0.8322, 0.5157], ["Ga", 0.9976, 0.3322, 0.5156], ["N", 0.0, 0.5, 0.5028], ["N", 0.1667, 0.8333, 0.5028], ["N", 0.0, 0.0, 0.5028], ["N", 0.1667, 0.3333, 0.5028], ["N", 0.3333, 0.6667, 0.5028], ["N", 0.3333, 0.1667, 0.5028], ["N", 0.5, 0.5, 0.5028], ["N", 0.6667, 0.8333, 0.5028], ["N", 0.5, 0.0, 0.5028], ["N", 0.6667, 0.3333, 0.5028], ["N", 0.8333, 0.6667, 0.5028], ["N", 0.8333, 0.1667, 0.5028], ["Ga", 0.0, 0.5, 0.4631], ["Ga", 0.1667, 0.8333, 0.4631], ["Ga", 0.0, 0.0, 0.4631], ["Ga", 0.1667, 0.3333, 0.4631], ["Ga", 0.3333, 0.6667, 0.4631], ["Ga", 0.3333, 0.1667, 0.4631], ["Ga", 0.5, 0.5, 0.4631], ["Ga", 0.6667, 0.8333, 0.4631], ["Ga", 0.5, 0.0, 0.4631], ["Ga", 0.6667, 0.3333, 0.4631], ["Ga", 0.8333, 0.6667, 0.4631], ["Ga", 0.8333, 0.1667, 0.4631], ["N", 0.1667, 0.6667, 0.4502], ["N", 0.3333, 1.0, 0.4502], ["N", 0.1667, 0.1667, 0.4502], ["N", 0.3333, 0.5, 0.4502], ["N", 0.5, 0.8333, 0.4502], ["N", 0.5, 0.3333, 0.4502], ["N", 0.6667, 0.6667, 0.4502], ["N", 0.8333, 1.0, 0.4502], ["N", 0.6667, 0.1667, 0.4502], ["N", 0.8333, 0.5, 0.4502], ["N", 0.0, 0.8333, 0.4502], ["N", 1.0, 0.3333, 0.4502], ["Ga", 0.1667, 0.6667, 0.4105], ["Ga", 0.3333, 1.0, 0.4105], ["Ga", 0.1667, 0.1667, 0.4105], ["Ga", 0.3333, 0.5, 0.4105], ["Ga", 0.5, 0.8333, 0.4105], ["Ga", 0.5, 0.3333, 0.4105], ["Ga", 0.6667, 0.6667, 0.4105], ["Ga", 0.8333, 1.0, 0.4105], ["Ga", 0.6667, 0.1667, 0.4105], ["Ga", 0.8333, 0.5, 0.4105], ["Ga", 0.0, 0.8333, 0.4105], ["Ga", 1.0, 0.3333, 0.4105], ["N", 0.0, 0.5, 0.3975], ["N", 0.1667, 0.8333, 0.3975], ["N", 0.0, 0.0, 0.3975], ["N", 0.1667, 0.3333, 0.3975], ["N", 0.3333, 0.6667, 0.3975], ["N", 0.3333, 0.1667, 0.3975], ["N", 0.5, 0.5, 0.3975], ["N", 0.6667, 0.8333, 0.3975], ["N", 0.5, 0.0, 0.3975], ["N", 0.6667, 0.3333, 0.3975], ["N", 0.8333, 0.6667, 0.3975], ["N", 0.8333, 0.1667, 0.3975], ["Ga", 0.0, 0.5, 0.3579], ["Ga", 0.1667, 0.8333, 0.3579], ["Ga", 0.0, 0.0, 0.3579], ["Ga", 0.1667, 0.3333, 0.3579], ["Ga", 0.3333, 0.6667, 0.3579], ["Ga", 0.3333, 0.1667, 0.3579], ["Ga", 0.5, 0.5, 0.3579], ["Ga", 0.6667, 0.8333, 0.3579], ["Ga", 0.5, 0.0, 0.3579], ["Ga", 0.6667, 0.3333, 0.3579], ["Ga", 0.8333, 0.6667, 0.3579], ["Ga", 0.8333, 0.1667, 0.3579], ["N", 0.1667, 0.6667, 0.3449], ["N", 0.3333, 1.0, 0.3449], ["N", 0.1667, 0.1667, 0.3449], ["N", 0.3333, 0.5, 0.3449], ["N", 0.5, 0.8333, 0.3449], ["N", 0.5, 0.3333, 0.3449], ["N", 0.6667, 0.6667, 0.3449], ["N", 0.8333, 1.0, 0.3449], ["N", 0.6667, 0.1667, 0.3449], ["N", 0.8333, 0.5, 0.3449], ["N", 0.0, 0.8333, 0.3449], ["N", 1.0, 0.3333, 0.3449], ["H", 0.3333, 1.0, 0.3243], ["H", 0.1667, 0.1667, 0.3243], ["H", 0.3333, 0.5, 0.3243], ["H", 0.5, 0.8333, 0.3243], ["H", 0.6667, 0.6667, 0.3243], ["H", 0.6667, 0.1667, 0.3243], ["H", 0.8333, 0.5, 0.3243], ["H", 0.0, 0.8333, 0.3243], ["H", 1.0, 0.3333, 0.3243], ["Ga", 0.9991, 0.4954, 0.9991], ["Ga", 0.1642, 0.8355, 0.9999], ["Ga", 0.0038, 0.0041, 0.0008], ["Ga", 0.1658, 0.3313, 1.0], ["Ga", 0.3347, 0.6681, 0.9988], ["Ga", 0.3385, 0.1708, 0.9987], ["Ga", 0.4978, 0.5026, 0.0003], ["Ga", 0.6765, 0.8331, 0.999], ["Ga", 0.5047, 0.0006, 0.9999], ["Ga", 0.6714, 0.3303, 0.0039], ["Ga", 0.8224, 0.6542, 0.9994], ["Ga", 0.8359, 0.1663, 0.0026], ["N", 0.1651, 0.6679, 0.0114], ["N", 0.3335, 0.0004, 0.012], ["N", 0.1737, 0.1689, 0.0136], ["N", 0.3313, 0.5014, 0.0124], ["N", 0.5064, 0.8329, 0.0118], ["N", 0.5042, 0.3362, 0.013], ["N", 0.6644, 0.6639, 0.0139], ["N", 0.8376, 0.0006, 0.0136], ["N", 0.6652, 0.1624, 0.0149], ["N", 0.8364, 0.4997, 0.0139], ["N", 0.9939, 0.828, 0.0113], ["N", 0.0035, 0.3346, 0.0141], ["Ga", 0.1661, 0.6664, 0.0518], ["Ga", 0.3336, 0.0007, 0.052], ["Ga", 0.1682, 0.1677, 0.0526], ["Ga", 0.3328, 0.5002, 0.0522], ["Ga", 0.5014, 0.8331, 0.0518], ["Ga", 0.4999, 0.3338, 0.0526], ["Ga", 0.6663, 0.6664, 0.0527], ["Ga", 0.8336, 0.9996, 0.0528], ["Ga", 0.666, 0.1653, 0.0537], ["Ga", 0.8347, 0.501, 0.053], ["Ga", 0.9987, 0.8321, 0.0519], ["Ga", 0.001, 0.3341, 0.0529], ["N", 0.0, 0.5, 0.0656], ["N", 0.1667, 0.8333, 0.0656], ["N", 0.0, 0.0, 0.0656], ["N", 0.1667, 0.3333, 0.0656], ["N", 0.3333, 0.6667, 0.0656], ["N", 0.3333, 0.1667, 0.0656], ["N", 0.5, 0.5, 0.0656], ["N", 0.6667, 0.8333, 0.0656], ["N", 0.5, 0.0, 0.0656], ["N", 0.6667, 0.3333, 0.0656], ["N", 0.8333, 0.6667, 0.0656], ["N", 0.8333, 0.1667, 0.0656], ["Ga", 0.0, 0.5, 0.1052], ["Ga", 0.1667, 0.8333, 0.1052], ["Ga", 0.0, 0.0, 0.1052], ["Ga", 0.1667, 0.3333, 0.1052], ["Ga", 0.3333, 0.6667, 0.1052], ["Ga", 0.3333, 0.1667, 0.1052], ["Ga", 0.5, 0.5, 0.1052], ["Ga", 0.6667, 0.8333, 0.1052], ["Ga", 0.5, 0.0, 0.1052], ["Ga", 0.6667, 0.3333, 0.1052], ["Ga", 0.8333, 0.6667, 0.1052], ["Ga", 0.8333, 0.1667, 0.1052], ["N", 0.1667, 0.6667, 0.1182], ["N", 0.3333, 1.0, 0.1182], ["N", 0.1667, 0.1667, 0.1182], ["N", 0.3333, 0.5, 0.1182], ["N", 0.5, 0.8333, 0.1182], ["N", 0.5, 0.3333, 0.1182], ["N", 0.6667, 0.6667, 0.1182], ["N", 0.8333, 1.0, 0.1182], ["N", 0.6667, 0.1667, 0.1182], ["N", 0.8333, 0.5, 0.1182], ["N", 0.0, 0.8333, 0.1182], ["N", 1.0, 0.3333, 0.1182], ["Ga", 0.1667, 0.6667, 0.1578], ["Ga", 0.3333, 1.0, 0.1578], ["Ga", 0.1667, 0.1667, 0.1578], ["Ga", 0.3333, 0.5, 0.1578], ["Ga", 0.5, 0.8333, 0.1578], ["Ga", 0.5, 0.3333, 0.1578], ["Ga", 0.6667, 0.6667, 0.1578], ["Ga", 0.8333, 1.0, 0.1578], ["Ga", 0.6667, 0.1667, 0.1578], ["Ga", 0.8333, 0.5, 0.1578], ["Ga", 0.0, 0.8333, 0.1578], ["Ga", 1.0, 0.3333, 0.1578], ["N", 0.0, 0.5, 0.1708], ["N", 0.1667, 0.8333, 0.1708], ["N", 0.0, 0.0, 0.1708], ["N", 0.1667, 0.3333, 0.1708], ["N", 0.3333, 0.6667, 0.1708], ["N", 0.3333, 0.1667, 0.1708], ["N", 0.5, 0.5, 0.1708], ["N", 0.6667, 0.8333, 0.1708], ["N", 0.5, 0.0, 0.1708], ["N", 0.6667, 0.3333, 0.1708], ["N", 0.8333, 0.6667, 0.1708], ["N", 0.8333, 0.1667, 0.1708], ["Ga", 0.0, 0.5, 0.2104], ["Ga", 0.1667, 0.8333, 0.2104], ["Ga", 0.0, 0.0, 0.2104], ["Ga", 0.1667, 0.3333, 0.2104], ["Ga", 0.3333, 0.6667, 0.2104], ["Ga", 0.3333, 0.1667, 0.2104], ["Ga", 0.5, 0.5, 0.2104], ["Ga", 0.6667, 0.8333, 0.2104], ["Ga", 0.5, 0.0, 0.2104], ["Ga", 0.6667, 0.3333, 0.2104], ["Ga", 0.8333, 0.6667, 0.2104], ["Ga", 0.8333, 0.1667, 0.2104], ["N", 0.1667, 0.6667, 0.2234], ["N", 0.3333, 1.0, 0.2234], ["N", 0.1667, 0.1667, 0.2234], ["N", 0.3333, 0.5, 0.2234], ["N", 0.5, 0.8333, 0.2234], ["N", 0.5, 0.3333, 0.2234], ["N", 0.6667, 0.6667, 0.2234], ["N", 0.8333, 1.0, 0.2234], ["N", 0.6667, 0.1667, 0.2234], ["N", 0.8333, 0.5, 0.2234], ["N", 0.0, 0.8333, 0.2234], ["N", 1.0, 0.3333, 0.2234], ["H", 0.3333, 1.0, 0.2441], ["H", 0.1667, 0.1667, 0.2441], ["H", 0.3333, 0.5, 0.2441], ["H", 0.5, 0.8333, 0.2441], ["H", 0.6667, 0.6667, 0.2441], ["H", 0.6667, 0.1667, 0.2441], ["H", 0.8333, 0.5, 0.2441], ["H", 0.0, 0.8333, 0.2441], ["H", 1.0, 0.3333, 0.2441], ["O", 0.9861, 0.6684, 0.6903], ["O", 0.577, 0.3656, 0.9133], ["Nb", 0.7039, 0.5344, 0.632], ["O", 0.9793, 0.8, 0.8174], ["Si", 0.7757, 0.7351, 0.9454], ["O", 0.0265, 0.2594, 0.6417], ["O", 0.9711, 0.3266, 0.7775], ["Nb", 0.1661, 0.101, 0.7717], ["O", 0.3446, 0.1885, 0.6053], ["O", 0.9577, 0.1216, 0.6961], ["O", 0.2222, 0.3287, 0.858], ["O", 0.3702, 0.9088, 0.7613], ["O", 0.0098, 0.0496, 0.7984], ["O", 0.1143, 0.6327, 0.6492], ["Si", 0.0751, 0.7812, 0.7946], ["O", 0.4519, 0.2984, 0.8631], ["O", 0.7175, 0.9408, 0.8919], ["O", 0.0665, 0.1038, 0.7411], ["O", 0.9581, 0.4569, 0.963], ["Nb", 0.3312, 0.2847, 0.8335], ["Nb", 0.9286, 0.2341, 0.6702], ["O", 0.2527, 0.256, 0.7965], ["O", 0.9699, 0.1607, 0.9182], ["O", 0.3892, 0.2078, 0.9617], ["Si", 0.4723, 0.6223, 0.843], ["O", 0.114, 0.9093, 0.7734], ["Nb", 0.6452, 0.3868, 0.872], ["O", 0.4943, 0.9939, 0.9626], ["O", 0.6163, 0.2297, 0.6225], ["Si", 0.613, 0.7427, 0.6218], ["O", 0.6337, 0.7429, 0.848], ["O", 0.7419, 0.8317, 0.9649], ["O", 0.873, 0.0381, 0.8375], ["O", 0.0011, 0.6269, 0.7808], ["Nb", 0.4663, 0.0794, 0.7471], ["O", 0.224, 0.8094, 0.8071], ["O", 0.0458, 0.3507, 0.8248], ["Nb", 0.3869, 0.8007, 0.7975], ["O", 0.6671, 0.3442, 0.8346], ["O", 0.7628, 0.1873, 0.8195], ["Si", 0.0153, 0.8367, 0.6183], ["O", 0.2845, 0.6655, 0.6061], ["O", 0.908, 0.2382, 0.8696], ["O", 0.7618, 0.1059, 0.6045], ["Nb", 0.7686, 0.1402, 0.8941], ["O", 0.0293, 0.5582, 0.8306], ["Nb", 0.5484, 0.3698, 0.9489], ["O", 0.4476, 0.4845, 0.8267], ["O", 0.9069, 0.8589, 0.8709], ["Si", 0.9774, 0.5536, 0.6688], ["O", 0.6862, 0.6854, 0.6442], ["Si", 0.9596, 0.0105, 0.7167], ["O", 0.2261, 0.8912, 0.6855], ["Nb", 0.5797, 0.1798, 0.812], ["O", 0.6846, 0.3208, 0.9652], ["O", 0.6385, 0.1701, 0.8793], ["O", 0.469, 0.9757, 0.6036], ["Si", 0.0869, 0.9375, 0.9437], ["O", 0.7326, 0.8426, 0.6008], ["O", 0.7937, 0.051, 0.7779], ["Nb", 0.1341, 0.2109, 0.9321], ["O", 0.7625, 0.6017, 0.963], ["O", 0.4617, 0.043, 0.6556], ["O", 0.8051, 0.9064, 0.7295], ["Si", 0.8267, 0.3106, 0.9533], ["O", 0.5345, 0.3988, 0.6477], ["O", 0.5036, 0.6021, 0.6049], ["O", 0.5278, 0.7962, 0.7724], ["O", 0.5984, 0.2063, 0.7742], ["Nb", 0.6807, 0.933, 0.7527], ["O", 0.6877, 0.5661, 0.8724], ["Nb", 0.6163, 0.0369, 0.6291], ["O", 0.8356, 0.5099, 0.651], ["O", 0.0116, 0.9146, 0.7019], ["O", 0.8573, 0.453, 0.876], ["O", 0.1541, 0.3121, 0.9635], ["O", 0.1679, 0.0831, 0.8431], ["O", 0.9379, 0.8121, 0.9346], ["O", 0.4474, 0.0955, 0.7089], ["Nb", 0.4498, 0.2104, 0.6357], ["O", 0.0051, 0.515, 0.6034], ["Nb", 0.9903, 0.9586, 0.8355], ["O", 0.5686, 0.8446, 0.6372], ["Nb", 0.7259, 0.7777, 0.882], ["O", 0.6208, 0.0359, 0.735], ["O", 0.3237, 0.6877, 0.962], ["Nb", 0.9947, 0.4357, 0.8595], ["O", 0.8005, 0.2781, 0.9218], ["O", 0.1752, 0.8683, 0.9589], ["O", 0.4132, 0.5773, 0.8741], ["O", 0.2424, 0.5982, 0.7838], ["Nb", 0.3433, 0.8474, 0.9449], ["Nb", 0.9107, 0.1732, 0.8085], ["O", 0.0209, 0.844, 0.6507], ["O", 0.1508, 0.4967, 0.8827], ["Si", 0.2638, 0.4413, 0.8822], ["Si", 0.3641, 0.0405, 0.6808], ["O", 0.3394, 0.145, 0.7554], ["O", 0.4097, 0.1683, 0.8176], ["O", 0.0607, 0.0338, 0.9652], ["O", 0.4023, 0.7006, 0.8272], ["O", 0.8188, 0.1748, 0.9667], ["O", 0.5055, 0.9782, 0.8129], ["O", 0.6566, 0.4642, 0.5964], ["O", 0.8736, 0.6968, 0.6072], ["O", 0.1377, 0.7964, 0.6069], ["O", 0.9645, 0.4166, 0.6825], ["Si", 0.0608, 0.8325, 0.6822], ["Si", 0.1397, 0.645, 0.6168], ["O", 0.2648, 0.367, 0.9104], ["O", 0.4908, 0.4895, 0.9627], ["O", 0.1694, 0.0552, 0.9211], ["O", 0.7426, 0.13, 0.6604], ["O", 0.3777, 0.8517, 0.9111], ["Nb", 0.0612, 0.4987, 0.7944], ["O", 0.0438, 0.9772, 0.604], ["O", 0.3231, 0.1486, 0.6669], ["O", 0.6854, 0.6948, 0.9177]]}, "definitions": "The barrier for holes is the channel's valence edge less the insulator's, and that for electrons is the insulator's conduction edge less the channel's. By our own rule, the glass's valence edge passes over one filled level for every 20 anions, which in oxides usually puts it 0.2 to 0.7 eV under the highest, and with nitrogen can put it further. Its conduction edge passes over up to as many empty levels that are spread over fewer than ten atoms.", "run_times": ["r²SCAN and HSE06 on the channel's crystal (4 atoms): 11 s on 16 vCPUs (Intel Xeon).", "melt, quench and vibrations of the glass with PET-MAD, 6 runs (99 atoms): 994 to 1,351 s each on 4 vCPUs (Intel Xeon).", "r²SCAN relaxation of the glass in the DFT code, 6 runs (99 atoms): 236 to 1,451 s each on 16 vCPUs (AMD EPYC, Intel Xeon).", "levels of the glass in the DFT code, once with HSE06 and twice with dielectric-dependent PBE0, 6 runs (99 atoms): 234 to 504 s each on 16 vCPUs (AMD EPYC, Intel Xeon).", "melt and quench of the insulator on the channel with PET-MAD, 10 runs (286 atoms): 634 to 1,940 s each on 16 vCPUs (AMD EPYC, Intel Xeon).", "r²SCAN relaxation of the stack in the DFT code, 10 runs (376 atoms): 416 to 824 s each on 16 vCPUs (AMD EPYC, Intel Xeon)."]}